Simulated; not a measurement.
{"film": "amorphous In–Ga–Zn oxide (In:Ga:Zn = 3:1:1)", "defect": "one added O", "series": "Added O atoms in amorphous In–Ga–Zn oxide (In:Ga:Zn = 3:1:1), from site to site", "method": "Plane-wave PAW DFT in our DFT code, at the one k-point (¼, ¼, ¼) and at the film's own fixed lattice. r²SCAN found the structures, with the middle of a smooth cutoff at 330 eV in the searches and then at 540 eV. HSE06, DD-PBE0 and HISS are single points at those structures, at 510 eV. DD-PBE0 has 1/ε∞ = 0.26 of exact exchange, by the film's calculated ε∞, and HISS is a double range-separated hybrid. An even number of electrons was relaxed without spin, and then tested for a lower magnetic state in r²SCAN, but in the hybrids only at a peroxide's saddles with a narrow gap. \"HSE06, relaxed\" is no single point, but has each structure converged again in HSE06. At each charge DFT relaxed starting structures about the site. Where a first round of those gave a form of the wanted sort, with an even number of electrons, a learned potential proposed more. The lowest form of that sort was taken, which needn't be the lowest in the cell. Where hops were searched, it then settled, step by step, into any lower minimum that it reaches with its charge kept, either over less than 0.2 eV or, if that minimum is no hop away, by a way no higher than its lowest hop. The film wasn't annealed about it. At −2 the added O is an oxide ion like the rest, and is taken to be the one that is left over when all O are matched to the perfect film's sites by the least movement. At 0 two O are bonded, as a peroxide. The first starts lay within about 3.5 Å of the chosen O, and were followed wherever they relaxed to. The charge −1, which has one hole within 4.2 Å of the added O, was searched from their forms. A single hole counts as trapped if two atoms have at least 0.45 of its spin in r²SCAN, by Hirshfeld's moments. r²SCAN tends to spread a hole, and to distort the film too little about it. It may find none where a hybrid would, and the hybrids' single points may bind one too weakly. That, or a missed form, would make the correlation energy U too low. So a hole was also relaxed in HSE06 directly, with the metals pushed back from one O near the defect, and the spin set there. It began from r²SCAN's lowest minimum, or from the form with no hole, and r²SCAN's starts may include its result. In \"HSE06, relaxed\", levels and comparisons between sites take the lower of the two forms, unless that hole went over 4.2 Å away. Where it's over 0.1 eV the lower, those comparisons leave out the other methods' values that involve this charge, as a film's means always do. They leave out those values in every method where HSE06's hole didn't stay at the defect, and r²SCAN's lies over 0.2 eV above one that spread or went elsewhere. A formation energy has the Fermi level at the same method's conduction edge, counts O from ½O₂ at rest, and has Kumagai and Oba's correction for a charge's images. A level (q/q′) is the Fermi level at which those charges' lowest forms tie. Unless they say otherwise, levels are counted from the same method's conduction edge in the perfect cell, with its atoms at rest, so a positive one is in the band. The valence edge is that cell's highest filled level, and a level under it means that the holes would rather be in the band. Two charges' forms may lie at different places, and what is calculated from both then includes the energy of that move. The edges are from a 2×2×2 mesh through Γ. Electrons that spread over more than a quarter of the atoms are the band's, and give no value. Atoms' charges and spins, lengths and harmonic wavenumbers are r²SCAN's, the last with all but the defect's own atoms held. A free energy adds the ideal gases, those atoms' modes and an O₂'s spin states, less the chosen O's three modes for each O of the film that those atoms include or replace, and no other change in the film's vibrations or edges. To see whether the glass itself had relaxed, each of r²SCAN's forms was undone and relaxed, which can miss a gain. A form one hop away wasn't, and may include one. It's the end of a hop that was recorded, and others may end lower. In, Ga and Zn count as bonded to O, F or N within 2.65, 2.35 and 2.5 Å, and to Cl within 0.35 more. Two anions are bonded within 2.1 Å, or 2.3 with Cl. A metal's count of O leaves out an added O₂. Its bond to O is broken or made if it passes that length by 0.15 Å on both sides. Coordinates are in Å from the middle of the defect's anions, or from the O that has most of a lone hole, as are a form's distances to the chosen site and to other forms. The film's change leaves out any atom that is added or taken out, with its bonds.", "film's_making": "The film is modelled by 8 cubic, periodic and stoichiometric cells of 168 atoms, with no surface and no hydrogen of their own. A learned potential cooled each from a melt, at 10 K/ps from 1,900 to 700 K, at no pressure. r²SCAN relaxed the cells to zero pressure, though a cube keeps a shear stress of about 1 GPa, and aged them: it put a vacancy (neutral, and +2) or a proton at each O, or a hydride beside each metal atom, relaxed, undid that and relaxed again, and kept any form that was over 0.04 eV lower with no O–O or metal–metal bond. A wider search can still find lower ones. A sputtered or ALD film isn't made so, and its structure may differ.", "known_errors": "At 30 sites of ten such defects in three compositions, r²SCAN's search was repeated with up to twice the starts and other random shakes. Of their 55 forms, 51 kept their energy within 0.05 eV. The other four differed by 0.3 to 0.5 eV (20 to 35% of r²SCAN's mean gap), two each way, so a search can miss a lower form. In cells four times as large, relaxed again in r²SCAN at the lower cutoff and with no new search, 55 formation energies moved by 0.13 eV, and 39 levels by 0.12 (root mean squares; both about 9% of that gap). Those of charged added O, of two holes and of two trapped electrons moved by up to 0.5. At the same structures, 16 r²SCAN levels differed in VASP by 0.04 eV, and 47 formation energies by 0.08 (root mean squares; 3 and 6% of that gap). From each method's conduction edge, 27 two-electron levels of added O, and of N, F or Cl in an O's place, lay on average 0.60 eV higher in r²SCAN than in the RPA with G₀W₀'s edge, and 0.42 higher in HSE06 (20 and 14% of G₀W₀'s gap). DD-PBE0's and HISS's differed from the RPA's by 2 and 4% of it (root mean squares).", "lab_check": "No energy or level of this defect in an amorphous film was compared with a measurement, so those and their trends with composition are unchecked. We found no sound measured energy of a peroxide of In, Ga or Zn. In crystals, the enthalpies of making Li₂O₂, SrO₂ and BaO₂ from their metals' oxides and O₂ were compared with measured ones, at 298 K and with r²SCAN's harmonic modes. HSE06's were too high by 0.29 eV for each added O (a root mean square; 49% of their size), which misses our bar of 0.2 eV, DD-PBE0's by 49%, HISS's by 41% and r²SCAN's by 27%. HSE06's changes between metals were off by 17% of the measured changes, within our bar of 50%. HSE06's gap of amorphous InGaZnO₄ is 21% under measured ones, and DD-PBE0's and HISS's are 8 to 9% over.", "cell": {"atoms": "In42 Ga14 Zn14 O98", "side_Å": 13.04, "film's_density_g/cm³": 6.27}, "site": "cell 6, site 84, an O that was chosen at random, apart from its cell's others", "cell's_gap_eV": {"r²SCAN": 1.22, "HSE06": 2.29, "DD-PBE0": 3.08, "HISS": 3.23, "HSE06, relaxed": 2.36}, "calculated_static_permittivity_in_the_correction": 13.9, "charges": [{"charge": "0", "starting_structures": "45", "it_is": "a peroxide ion", "bonds": ["O–O at 1.499 Å"], "its_anions": [{"atom": "O", "its_metals_(and_how_many_O_each_has)": "In at 2.16 Å (6 O), In at 2.26 Å (6 O), In at 2.42 Å (6 O)", "Bader_charge_e": -0.71}, {"atom": "O", "its_metals_(and_how_many_O_each_has)": "In at 2.23 Å (6 O), In at 2.30 Å (6 O), In at 2.35 Å (6 O)", "Bader_charge_e": -0.74}], "from_the_chosen_site_Å": 3.14, "film's_change": {"furthest_move": "O by 0.57 Å", "move_over_0.5_Å": "1 O", "bonds_broken": "1 In–O and 1 Ga–O"}, "atoms_within_3.5_Å_xyz": "O -0.14 -0.74 0.03; O 0.14 0.74 -0.03; In -2.08 0.07 -0.48; In 1.92 -1.67 -0.07; O -1.88 0.38 1.74; In 2.22 1.36 -0.56; In -0.36 2.01 1.81; In -0.61 -1.29 2.34; O 2.92 0.00 0.86; O 1.38 -1.88 2.00; O 2.50 -0.46 -1.78; O -1.82 1.00 -2.32; O 0.46 0.50 3.18; O 1.53 2.74 1.02; O 0.81 -3.13 -1.05; O 1.10 2.78 -1.68; O -0.38 -1.51 -3.12", "its_own_atoms'_wavenumbers_cm⁻¹": [875, 470, 418, 277, 262, 217], "formation_energy_eV": {"r²SCAN": 0.54, "HSE06": 0.7, "DD-PBE0": 0.69, "HISS": 0.58, "HSE06, relaxed": 0.68}, "to_add_for_a_free_energy_eV": {"against": "0.2 bar of O₂"}}, {"charge": "−1", "starting_structures": "8, of which 1 trapped their charge on other atoms", "its_anions": [{"atom": "O", "its_metals_(and_how_many_O_each_has)": "Ga at 1.90 Å (5 O), In at 2.15 Å (6 O), In at 2.24 Å (7 O)", "Bader_charge_e": -1.07, "spin": 0.41}], "atoms_with_at_least_0.1_of_the_hole's_spin": [{"atom": "O", "its_metals_(and_how_many_O_each_has)": "Zn at 1.93 Å (4 O), Ga at 1.94 Å (5 O), In at 2.20 Å (7 O)", "Bader_charge_e": -1.04, "spin": 0.44, "is_the_defect's_own_atom": false}, {"atom": "O", "its_metals_(and_how_many_O_each_has)": "Ga at 1.90 Å (5 O), In at 2.15 Å (6 O), In at 2.24 Å (7 O)", "Bader_charge_e": -1.07, "spin": 0.41, "from_the_first_Å": 2.23, "is_the_defect's_own_atom": true}], "from_the_chosen_site_Å": 2.65, "film's_change": {"furthest_move": "Ga by 0.66 Å", "move_over_0.5_Å": "1 Ga and 2 O", "bonds_broken": "1 Ga–O"}, "atoms_within_3.5_Å_xyz": "O 0.00 0.00 0.00; Ga 1.15 -1.48 -0.31; In -0.12 1.53 1.50; O 1.69 -0.01 -1.45; In -0.16 1.06 -1.97; O -2.04 0.41 1.54; Ga -2.62 -0.54 0.09; O -0.06 -2.62 0.70; O -2.18 0.18 -1.62; O 0.02 2.74 -0.26; O 2.42 -1.43 1.07; O 0.71 -2.65 -1.79; O 2.02 1.78 2.02", "formation_energy_eV": {"r²SCAN": 0.52, "HSE06": 0.69, "DD-PBE0": 0.33, "HISS": 0.15, "HSE06, relaxed": 0.66}, "of_which_the_images'_correction_in_r²SCAN_eV": 0.08, "the_hole_as_it_relaxed_in_HSE06_directly,_with_that_method's_lengths_and_spins": {"its_anions": [{"atom": "O", "its_metals_(and_how_many_O_each_has)": "Ga at 1.90 Å (5 O), In at 2.14 Å (6 O), In at 2.23 Å (7 O)", "spin": 0.45}], "atoms_with_at_least_0.1_of_the_hole's_spin": [{"atom": "O", "its_metals_(and_how_many_O_each_has)": "Ga at 1.95 Å (5 O), Zn at 1.95 Å (4 O), In at 2.19 Å (7 O)", "spin": 0.47, "is_the_defect's_own_atom": false}, {"atom": "O", "its_metals_(and_how_many_O_each_has)": "Ga at 1.90 Å (5 O), In at 2.14 Å (6 O), In at 2.23 Å (7 O)", "spin": 0.45, "from_the_first_Å": 2.18, "is_the_defect's_own_atom": true}], "from_the_chosen_site_Å": 2.61, "from_the_other_charges'_forms_Å": {"0": 3.1, "−2": 0.5}, "film's_change": {"furthest_move": "Ga by 0.66 Å", "move_over_0.5_Å": "1 Ga and 2 O", "bonds_broken": "1 Ga–O"}, "formation_energy_eV": {"HSE06, relaxed": 0.66}}}, {"charge": "−2", "starting_structures": "39", "it_is": "an oxide ion", "its_anions": [{"atom": "O", "its_metals_(and_how_many_O_each_has)": "Ga at 1.91 Å (5 O), Ga at 2.01 Å (5 O), In at 2.17 Å (6 O), In at 2.34 Å (7 O)", "Bader_charge_e": -1.32}], "from_the_chosen_site_Å": 2.87, "film's_change": {"furthest_move": "Ga by 0.79 Å", "move_over_0.5_Å": "1 Ga and 2 O", "bonds_broken": "1 Ga–O"}, "atoms_within_3.5_Å_xyz": "O 0.00 0.00 0.00; Ga 1.46 -1.17 -0.36; Ga -1.99 -0.30 0.08; In 0.22 1.61 1.44; In 0.26 1.20 -2.00; O 2.07 0.29 -1.41; O -1.76 0.60 1.71; O -1.81 0.40 -1.75; O 0.43 -2.56 0.63; O 0.40 2.85 -0.30; O -2.39 -2.10 -0.12; O 2.76 -1.23 1.03; O 1.08 -2.38 -1.88; In -0.78 -3.00 -1.11", "its_own_atoms'_wavenumbers_cm⁻¹": [611, 422, 370], "highest_filled_Kohn–Sham_level,_where_it's_over_the_valence_edge_and_lies_at_the_defect,_from_the_conduction_edge_eV": {"r²SCAN": -0.6, "HSE06": -1.62, "DD-PBE0": -2.41, "HISS": -2.55, "HSE06, relaxed": -1.68}, "formation_energy_eV": {"r²SCAN": 0.02, "HSE06": -0.12, "DD-PBE0": -0.82, "HISS": -1.09, "HSE06, relaxed": -0.19}, "of_which_the_images'_correction_in_r²SCAN_eV": 0.37, "to_add_for_a_free_energy_eV": {"against": "0.2 bar of O₂", "100 °C": 0.4}}], "between_the_charges'_forms_in_r²SCAN_Å": {"0 and −1": 3.2, "0 and −2": 3.5, "−1 and −2": 0.4}, "levels_from_the_conduction_edge_eV": {"(0/−2)": {"r²SCAN": -0.26, "HSE06": -0.41, "DD-PBE0": -0.76, "HISS": -0.83, "HSE06, relaxed": -0.43}, "(0/−1)": {"r²SCAN": -0.03, "HSE06": -0.02, "DD-PBE0": -0.36, "HISS": -0.43, "HSE06, relaxed": -0.02}, "(−1/−2)": {"r²SCAN": -0.5, "HSE06": -0.81, "DD-PBE0": -1.15, "HISS": -1.24, "HSE06, relaxed": -0.85}}, "those_levels_over_the_valence_edge_eV": {"(0/−2)": {"r²SCAN": 0.96, "HSE06": 1.88, "DD-PBE0": 2.32, "HISS": 2.39, "HSE06, relaxed": 1.92}, "(0/−1)": {"r²SCAN": 1.2, "HSE06": 2.27, "DD-PBE0": 2.72, "HISS": 2.8, "HSE06, relaxed": 2.34}, "(−1/−2)": {"r²SCAN": 0.73, "HSE06": 1.48, "DD-PBE0": 1.92, "HISS": 1.98, "HSE06, relaxed": 1.51}}, "correlation_energy_U,_the_second_electron's_level_less_the_first's_eV": {"r²SCAN": -0.47, "HSE06": -0.79, "DD-PBE0": -0.8, "HISS": -0.82, "HSE06, relaxed": -0.83}, "stablest_of_these_charges_at_the_conduction_edge,_before_any_hop": {"r²SCAN": "−2", "HSE06": "−2", "DD-PBE0": "−2", "HISS": "−2", "HSE06, relaxed": "−2"}, "those_methods_agree_on_it": true, "note_on_the_runs": "A run of rough relaxations has up to four, with the time of all and the steps of the longest.", "run_times": ["rough r²SCAN relaxations of a search, in our DFT code, 34 runs (168 to 169 atoms): 147 to 2,389 s each on 4 vCPUs (AMD EPYC, Intel Xeon).", "relaxations with a learned potential, and not DFT, 2 runs (169 atoms): 7 s each on one shared H100.", "r²SCAN relaxation and single point, in our DFT code, 4 runs (168 to 169 atoms): 227 to 1,170 s each on 8 vCPUs (AMD EPYC, Intel Xeon).", "single points in HSE06, DD-PBE0, HISS, with the search for lower states, in our DFT code, 3 runs (169 atoms): 44 to 111 s each on one H100.", "HSE06 relaxation and single point, in our DFT code, 4 runs (169 atoms): 26 to 57 s each on one H100.", "r²SCAN force constants by finite differences, in our DFT code, 3 runs (168 to 169 atoms): 233 to 792 s each on 8 vCPUs (AMD EPYC, Intel Xeon).", "the molecule O₂ in each method, in our DFT code (2 atoms): 46 s on one H200.", "rough r²SCAN relaxations of a search, in our DFT code (168 atoms): 49 s on 8 vCPUs (AMD EPYC).", "single points in HSE06, DD-PBE0, HISS, with the search for lower states, in our DFT code (168 atoms): 42 s on one H200.", "HSE06 relaxation and single point, in our DFT code (168 atoms): 29 s on one H200.", "single points in r²SCAN, HSE06, DD-PBE0, HISS, with the search for lower states, in our DFT code (168 atoms): 120 s on one H200.", "single points in HSE06, with the search for lower states, in our DFT code (168 atoms): 41 s on one H200."]}